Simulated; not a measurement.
{"step": "HCO* → CO* + H*", "face": "C54-TiSi₂(131)", "about": "Part of a network of reactions for the thermal atomic layer deposition of TiSi2 on itself. The slab was cut from the crystal at rev-vdW-DF2's lattice (a = 4.805, b = 8.267, c = 8.541 Å), and is 7.5 Å thick, with its lowest 50% of atoms held and Si and Ti outermost. In rev-vdW-DF2 its surface energy is 10% above that of the lowest face that was tried, (111), at chemical potentials midway between those of the film's equilibria with its two neighbouring solids. In rev-vdW-DF2's tests of this slab with Cl, CO and an adatom, a finer k-mesh than the energies' moved an energy of adsorption by up to 0.01 eV (0.8%), a wider cell (where the site was the same) by 0.008 eV (0.5%), and more held layers by 0.01 eV (0.7%), where the percentages are of those energies' mean size. By rev-vdW-DF2's static energies this ending would take up more Si even at the film's Si-poor limit, so a lone fragment here binds to a face that would probably be partly covered. The film is taken to be this form of the crystal, though it may grow in another, or be amorphous.", "method": "Plane-wave PAW DFT in our DFT code. rev-vdW-DF2 made the structures and vibrations, from starts that learned potentials proposed, and r²SCAN+rVV10, optB88-vdW and RPBE are single points on those structures. optB88-vdW is close kin to rev-vdW-DF2, so their agreement shows little, and RPBE has no dispersion, so it binds large fragments too weakly. A star marks what is adsorbed. Each fragment is alone in its cell on a clean face, where a film that grows is crowded and rough. Energies are electronic, with no zero-point energy unless they say so. The slab is Ti24Si48, with its lowest 36 atoms held, in a cell of 1.11 nm² by 22.5 Å, with a dipole correction. Its k-mesh is 2×2 shifted for structures and 3×3 shifted for energies, which are extrapolated from a Gaussian smearing of 0.2 eV. Each energy had a search for lower electronic states. rev-vdW-DF2's also tested for a magnet, and the other methods have spin only where it found one. Wavenumbers are with the slab held still, so by the reduced mass the stretch of a bond to one of its atoms is too low, by up to about half where that atom is much the lighter. Reactants and products are each at their lowest found, and apart, from runs that aren't among those timed here. Atoms count as bonded within 1.22 times the sum of their covalent radii plus 0.1 Å, and hollows of different stacking aren't told apart.", "search": "The learned potential PET-MAD began 18 scans and 40 guesses with the bonds half made, and refined the lowest, which it also tried at 24 other places. Another learned potential climbed from 32 copies of the lowest tops. DFT tried 2 of the lowest paths, and a lower one may exist. Moves between sites and conformers are taken to be faster than the step. One calculator jumped between all these structures, which is the likely cause of any warning on its trajectory's energy.", "known_errors": ["Against 15 barriers of small molecules on Ru, Rh, Ir and NiAl, derived from measurements (three are those of functionals that match molecular beams, one of them RPBE), the mean absolute error was 0.41 eV (46% of the mean size) in rev-vdW-DF2, 0.50 (55%) in r²SCAN+rVV10, 0.35 (39%) in optB88-vdW and 0.16 (18%) in RPBE. On average rev-vdW-DF2 put the 7 from the gas 0.56 eV (77%) too low, the 5 splittings on the surface 0.29 eV (31%) too low and the 3 recombinations 0.28 eV (22%) too high. In rev-vdW-DF2, 29 differences between them of over 0.2 eV (0.87 on average) were 58% off, and 86% had the right sign. So rev-vdW-DF2 missed our pass mark (0.2 eV and 25%, with differences under 50% off and 85% right in sign). RPBE met it. Trends between faces are barely tested. No measured case had a halogen, a precursor or a large ligand, or was on Mo or a silicide.", "A random 162 steps were searched again on PET-MAD alone, about three times as hard and from another seed. In rev-vdW-DF2 its top was over 0.1 eV lower (about 14% of a typical barrier) in 24, and that much higher in 11. Only 10 of the lower ones were converged saddles that lead to the products, and those were at most 0.5 eV lower.", "As a test of the program alone, VASP made r²SCAN+rVV10 single points on the same structures for 1099 steps of smaller fragments without spin. Its barriers differed from our DFT code's by a mean 0.004 eV (0.6% of their mean size), and by at most 0.03."], "outcome": "The top is a saddle that was converged on DFT's forces, with a negative curvature along its mode. DFT relaxations from its two sides gave the structures before and after it. Those could stop at 0.05 eV/Å, so either may be a shelf and no true minimum.", "top_above_the_reactants_eV": {"rev-vdW-DF2": 0.63, "r²SCAN+rVV10": 0.69, "optB88-vdW": 0.69, "RPBE": 0.65, "range": "0.06 eV, 9% of their mean size (0.06 eV without RPBE)"}, "reaction_energy_eV": {"rev-vdW-DF2": 0.26, "r²SCAN+rVV10": 0.34, "optB88-vdW": 0.27, "RPBE": 0.28, "range": "0.08 eV, 28% of their mean size (0.08 eV without RPBE)", "signs": "agree"}, "rates": {"about": "By transition-state theory, at kT/h over the highest in free energy of the top and the two sides, with no tunnelling, diffusion or count of equivalent paths. Where two fragments meet, a constant is per site, and is to be multiplied by both coverages. The adsorbate's atoms vibrate harmonically on a rigid slab, with imaginary modes and those under 50 cm⁻¹ raised to that, which understates the entropy of what is loosely bound.", "°C": [200, 300, 400], "forward": {"rev-vdW-DF2_zero_point_change_to_the_top_eV": -0.13, "rev-vdW-DF2_prefactor_over_the_top_at_300_°C_per_s": "1.3e+13", "log10_rate_constant_per_s": {"rev-vdW-DF2": [7.7, 8.7, 9.4], "r²SCAN+rVV10": [7.1, 8.2, 9.0], "optB88-vdW": [7.1, 8.2, 9.0], "RPBE": [7.5, 8.5, 9.3], "range": [0.6, 0.5, 0.4], "range_without_RPBE": [0.6, 0.5, 0.4]}}, "backward": {"rev-vdW-DF2_zero_point_change_to_the_top_eV": -0.03, "rev-vdW-DF2_prefactor_over_the_top_at_300_°C_per_s": "6.0e+12", "log10_rate_constant_per_s": {"rev-vdW-DF2": [9.1, 9.8, 10.2], "r²SCAN+rVV10": [9.3, 9.9, 10.4], "optB88-vdW": [8.5, 9.3, 9.9], "RPBE": [9.0, 9.7, 10.2], "range": [0.8, 0.6, 0.5], "range_without_RPBE": [0.8, 0.6, 0.5]}}}, "in_rev-vdW-DF2": {"apart": {"HCO*": "C to 1 Si and 2 Ti; H to 1 Ti; O to 1 Ti", "CO*": "C to 1 Si and 2 Ti; O to 1 Ti", "H*": "H to 2 Ti"}, "along_the_path": {"before": {"eV_against_the_top_on_the_structures_mesh": -0.63, "parting_C1–H2_Å": 1.14, "bonded": "C to 1 Si and 2 Ti; H to 1 Ti; O to 1 Ti"}, "top": {"eV_against_the_top_on_the_structures_mesh": 0.0, "parting_C1–H2_Å": 1.65, "bonded": "C to 1 Si and 2 Ti; H to 1 Ti; O to 1 Ti"}, "after": {"eV_against_the_top_on_the_structures_mesh": -0.21, "parting_C1–H2_Å": 2.4, "bonded": "C to 1 Si and 2 Ti; H to 1 Si and 1 Ti; O to 1 Ti"}}, "at_the_top": {"bonds_to_the_slab_Å": {"C1–Ti(s)": [1.98, 2.2], "C1–Si(s)": [2.08], "H2–Ti(s)": [1.8], "O3–Ti(s)": [2.02]}, "own_bonds_Å": {"C1–O3": 1.28}, "bader_charge_e": -1.43, "bader_charges_e": {"C1": -0.14, "H2": -0.18, "O3": -1.11}, "work_function_eV": {"clean": 4.38, "with_it": 4.62}, "d_band_centre_of_the_bonded_atoms_when_clean_eV": 1.09, "largest_move_of_a_slab_atom_Å": 0.21, "wavenumbers_cm-1": "940i 175 300 386 442 513 661 1337 1546", "structure_Å": "C1 0.00 0.00 0.99; H2 -0.85 -1.41 1.02; O3 -0.47 0.87 1.80; Ti(s) -0.02 -1.21 -0.57; Ti(s) -1.03 1.70 0.05; Si(s) 1.75 0.51 -0.02"}}, "run_times": ["a search for a fragment's poses with the learned potential PET-MAD (75 atoms): 184 s on 16 vCPUs (Intel Xeon).", "a search for a step's saddles with the learned potential PET-MAD (75 atoms): 843 s on 16 vCPUs (Intel Xeon).", "rev-vdW-DF2 search for a saddle and its ends in our DFT code, with the learned potential PET-MAD choosing the steps (75 atoms): 343 s on 16 vCPUs (AMD EPYC).", "rev-vdW-DF2 relaxation of a slab in our DFT code (72 atoms): 31 s on 16 vCPUs (AMD EPYC).", "rev-vdW-DF2 single point on a slab in our DFT code, with a search for lower electronic states, 3 runs (72 to 75 atoms): 17 to 251 s each on 16 vCPUs (AMD EPYC, Intel Xeon).", "r²SCAN+rVV10 single point on a slab in our DFT code, with a search for lower electronic states, 2 runs (72 to 75 atoms): 97 to 141 s each on 16 vCPUs (AMD EPYC).", "optB88-vdW single point on a slab in our DFT code, with a search for lower electronic states, 2 runs (72 to 75 atoms): 34 to 41 s each on 16 vCPUs (AMD EPYC).", "RPBE single point on a slab in our DFT code, with a search for lower electronic states, 2 runs (72 to 75 atoms): 38 to 42 s each on 16 vCPUs (Intel Xeon).", "searches for saddles and their ends with a learned potential, and not DFT (75 atoms): 7 s on one shared H100.", "rev-vdW-DF2 force constants of an adsorbate by finite differences in our DFT code (75 atoms): 231 s on 16 vCPUs (AMD EPYC)."]}